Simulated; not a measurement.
{"formula": "Ni3V2O8", "space_group": "Cmce", "property": "electronic permittivity and Born charges", "method": {"name": "HSE06 perturbation theory, with the ions held, on the structure from r²SCAN+U (U = 2.4 eV on Ni and 1 eV on V), in its magnetic order and averaged over that order's domains", "program": "dft", "known_error": "In our tests of HSE06 on 15 magnetic insulators, beside four in which it gave no value or didn't finish, the electronic permittivity was typically 6% from the measured one, and no crystal's mean error was much over 10%, except in two compounds of Eu, whose values were 20 and 51% too high."}, "notes": ["The indices and the reflectance, at normal incidence, hold well below the gap and above the vibrations, and the polarisability is by Clausius and Mossotti's relation. A single permittivity is a mean over directions, and the single index and the reflectance follow from the mean electronic permittivity. The principal indices are listed lowest first, and the birefringence is their spread.", "Tensors have x along a and y in the plane of a and b, and a Born tensor is that of the atom at its site's listed position, with a row for each direction of the field. An element's sites are numbered in the structure's order.", "The structure's stability wasn't tested in HSE06.", "The remaining notes are on the crystal's structure and ground state.", "In our tests on oxides of divalent Mn or Ni, the gap in r²SCAN with a U was mostly too narrow, by up to 1.8 eV.", "r²SCAN+U can choose the wrong magnetic order, or give one to a crystal that really has none."], "caution": "The crystal's structure or ground state is in some doubt; see the notes after the results.", "structure": {"cell": {"a": 5.92, "b": 11.402, "c": 8.237}, "sites": [["Ni", "4a", 0, 0, 0], ["Ni", "8e", 0.25, 0.1304, 0.25], ["V", "8f", 0, 0.124, 0.6188], ["O", "8f", 0, -0.0004, 0.2459], ["O", "8f", 0, 0.2489, 0.2298], ["O", "16g", 0.2338, 0.1187, 0.4992]], "relaxed_in": "r²SCAN+U (U = 2.4 eV on Ni and 1 eV on V)", "starting_structure": "a measured one from the Crystallography Open Database"}, "values": {"electronic_permittivity": 4.71, "refractive_index": 2.17, "principal_refractive_indices": [2.155, 2.177, 2.178], "birefringence": 0.024, "reflectance_below_the_gap": 0.136, "electronic_polarisability_Å3_per_formula_unit": 18.3, "electronic_permittivity_tensor": [[4.64, 0, 0], [0, 4.74, 0], [0, 0, 4.74]], "born_charges_e": [{"site": "Ni1", "mean": 2.48, "tensor": [[3.2, 0, 0], [0, 1.78, -0.3], [0, -0.6, 2.46]]}, {"site": "Ni2", "mean": 2.37, "tensor": [[2.04, 0, -0.6], [0, 2.71, 0], [0.02, 0, 2.37]]}, {"site": "V", "mean": 4.25, "tensor": [[4.04, 0, 0], [0, 4.41, 0.15], [0, -0.08, 4.31]]}, {"site": "O1", "mean": -2.17, "tensor": [[-1.27, 0, 0], [0, -2.87, 1.26], [0, 1.47, -2.38]]}, {"site": "O2", "mean": -1.95, "tensor": [[-1.15, 0, 0], [0, -3.28, 1.22], [0, 1.31, -1.43]]}, {"site": "O3", "mean": -1.87, "tensor": [[-2.63, 0.3, 1.35], [0.34, -0.93, 0.01], [1.22, -0.15, -2.05]]}]}, "ground_state": {"method": "r²SCAN+U", "program": "dft", "energy_above_hull_meV_per_atom": 0, "magnetic_order": "ferrimagnetic", "kind_of_order_is_decided_in_this_method": false}, "notes_on_the_results": {"notes": ["The remaining notes are on the crystal's structure and ground state.", "The magnetic order is undecided, since the lowest states are too close to rank with confidence.", "The gap depends on the order: in r²SCAN+U and on the same k-points, another state, with opposed spins and no net moment, has a gap that is 0.07 eV wider."]}, "run_times": {"this_property": ["HSE06 single point (26 atoms, 3×3×3 k-mesh, spin-polarised): 5.1 min on 16 vCPUs (AMD EPYC).", "HSE06 DFPT permittivity and Born charges with their ground state (26 atoms, 3×3×3 k-mesh, spin-polarised): 47 min on 16 vCPUs (Intel Xeon).", "Together these used 14 vCPU-hours."]}}